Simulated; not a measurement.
{"formula": "ThCN", "space_group": "C2/m", "property": "phonon spectrum", "method": {"name": "harmonic phonons by finite displacements in r²SCAN", "program": "The DFT code for the forces and phonopy 4.13 for the interpolation, with our own scripts for the force constants and sums", "known_error": "In our tests of r²SCAN on insulators without moments, the highest optical frequency at Γ, without any longitudinal shift, was typically 1.3% from the measured one (91 crystals) and the entropy at 298 K 1.2% (62), with nine in ten within about 6 and 4%, but one soft polar mode was 30% too low."}, "notes": ["The force constants are from frozen waves at 14 distinct wavevectors, on a superlattice that is at least 14 Å across.", "The LO–TO splitting is from Born charges and ε∞ found by perturbation theory with r²SCAN.", "The sums over the modes are given whether or not the crystal survives to each temperature, and leave out anharmonicity and thermal expansion.", "An instability between the calculated wavevectors could be missed, as could a weak one to a uniform strain.", "The Debye temperature is that of a Debye spectrum with the same mean frequency, and can lie far from the usual one, which rests on the sound waves.", "The dispersion's lines are in the reciprocal axes of the conventional cell, and run from Γ up to the wave that doubles the primitive cell. A point with * is interpolated, which is least sure for the lowest branches, and can make a real mode imaginary. At ζ = 0 the longitudinal modes have their shift for that direction.", "Wavevectors q are in the reciprocal axes of the conventional cell.", "The vibrations are calculated without spin–orbit coupling, which can shift them with such heavy atoms.", "The remaining notes are on the crystal's structure and ground state.", "The gap in r²SCAN is typically 20 to 30% too narrow, by our tests."], "values": {"has_imaginary_modes": false, "highest_frequency_cm-1": 1896, "optical_frequencies_at_gamma_cm-1": [93, 97, 166, 200, 222, 227, 242, 256, 374, 384, 443, 456, 484, 526, 1895], "frequencies_at_zone_boundary_cm-1": {"q = (0, 0, 1/2)": [21, 28, 68, 89, 92, 152, 200, 222, 232, 246, 324, 376, 386, 442, 455, 483, 614, 1895], "q = (1, 0, 0)": [82, 102, 114, 118, 170, 176, 206, 231, 232, 238, 269, 327, 382, 401, 448, 579, 612, 1896], "q = (1, 0, 1/2)": [82, 97, 114, 116, 174, 176, 210, 236, 242, 246, 252, 325, 377, 400, 449, 582, 613, 1896], "q = (1/2, 1/2, 0)": [83, 103, 118, 122, 173, 179, 208, 235, 243, 248, 250, 336, 376, 399, 457, 568, 609, 1895], "q = (1/2, 1/2, 1/2)": [84, 94, 117, 120, 173, 190, 206, 237, 240, 241, 252, 333, 380, 400, 458, 575, 604, 1895]}, "dispersion_cm-1": {"(ζ, 0, 0)": {"ζ = 0": [0, 0, 0, 93, 97, 166, 200, 222, 237, 256, 270, 374, 443, 456, 484, 526, 588, 1895], "ζ = 1/4*": [23, 31, 60, 96, 112, 165, 201, 224, 236, 250, 270, 370, 427, 442, 474, 549, 591, 1895], "ζ = 1/2": [55, 56, 104, 106, 140, 162, 203, 229, 236, 240, 269, 352, 389, 446, 450, 575, 596, 1896], "ζ = 3/4*": [75, 85, 111, 122, 161, 170, 205, 233, 234, 236, 268, 333, 376, 421, 449, 581, 607, 1896], "ζ = 1": [82, 102, 114, 118, 170, 176, 206, 231, 232, 238, 269, 327, 382, 401, 448, 579, 612, 1896]}, "(0, ζ, 0)": {"ζ = 0": [0, 0, 0, 93, 97, 166, 200, 227, 242, 256, 262, 384, 443, 456, 484, 526, 580, 1895], "ζ = 1/4*": [48, 52, 94, 108, 134, 163, 205, 230, 241, 246, 263, 367, 396, 451, 465, 564, 581, 1895], "ζ = 1/2": [89, 107, 112, 141, 167, 172, 204, 231, 238, 251, 260, 320, 369, 401, 472, 586, 592, 1895], "ζ = 3/4*": [101, 109, 114, 144, 168, 172, 206, 236, 241, 244, 256, 303, 370, 388, 473, 594, 598, 1896], "ζ = 1": [82, 102, 114, 118, 170, 176, 206, 231, 232, 238, 269, 327, 382, 401, 448, 579, 612, 1896]}, "(0, 0, ζ)": {"ζ = 0": [0, 0, 0, 93, 97, 166, 200, 222, 230, 256, 321, 374, 384, 443, 456, 484, 613, 1895], "ζ = 1/8*": [8, 10, 24, 92, 96, 164, 200, 222, 231, 254, 321, 374, 384, 443, 456, 484, 613, 1895], "ζ = 1/4*": [15, 19, 46, 91, 95, 160, 200, 222, 231, 251, 323, 375, 385, 443, 455, 484, 613, 1895], "ζ = 3/8*": [19, 25, 62, 89, 93, 154, 200, 222, 232, 247, 324, 376, 386, 442, 455, 483, 614, 1895], "ζ = 1/2": [21, 28, 68, 89, 92, 152, 200, 222, 232, 246, 324, 376, 386, 442, 455, 483, 614, 1895]}}, "density_of_states": {"bin_width_cm-1": 100, "percent_of_modes": [12, 22, 28, 11, 11, 8, 3, 0, 0, 0, 0, 0, 0, 0, 0, 0, 0, 0, 6]}, "mean_frequency_cm-1": 364, "mean_frequency_by_element_cm-1": {"Th": 126, "C": 518, "N": 448}, "debye_temperature_of_the_mean_frequency_K": 698, "widest_gap_cm-1": 1281, "branch_groups": [{"branches": 6, "range_cm-1": [0, 190], "kinetic_energy_percent": {"Th": 96}}, {"branches": 11, "range_cm-1": [198, 614], "kinetic_energy_percent": {"N": 54, "C": 44}}, {"branches": 1, "range_cm-1": [1895, 1896], "kinetic_energy_percent": {"C": 100}}], "zero_point_energy_meV_per_atom": 67.7, "vibrational_free_energy_meV_per_atom": {"50 K": 67, "100 K": 65, "200 K": 53, "298 K": 33, "600 K": -67, "1000 K": -254}, "vibrational_entropy_J_per_K_mol_atoms": {"50 K": 2.0, "100 K": 6.8, "200 K": 16.2, "298 K": 23.6, "600 K": 38.6, "1000 K": 50.6}, "isochoric_heat_capacity_J_per_K_mol_atoms": {"50 K": 4.1, "100 K": 10.1, "200 K": 16.9, "298 K": 19.9, "600 K": 22.8, "1000 K": 23.9}, "isochoric_specific_heat_at_298_K_J_per_g_K": 0.231, "mean_on_site_force_constant_N_per_m": {"Th": 267, "C": 460, "N": 176}, "rms_displacement_along_one_axis_at_298_K_Å": {"Th": 0.065, "C": 0.109, "N": 0.08}, "rms_displacement_along_one_axis_at_0_K_Å": {"Th": 0.027, "C": 0.072, "N": 0.055}, "rms_displacement_by_axis_at_298_K_Å": {"Th": {"a": 0.064, "b": 0.065, "c": 0.067}, "C": {"a": 0.109, "b": 0.124, "c": 0.091}, "N": {"a": 0.078, "b": 0.081, "c": 0.082}}}, "structure": {"cell": {"a": 7.004, "b": 3.966, "c": 7.352, "beta": 94.67}, "sites": [["Th", "4i", 0.1811, 0, 0.1997], ["C", "4i", 0.4647, 0, 0.5756], ["N", "4i", 0.1543, 0, 0.8774]], "relaxed_in": "r²SCAN", "starting_structure": "a calculated one from the Materials Project"}, "ground_state": {"method": "r²SCAN", "program": "dft", "energy_above_hull_meV_per_atom": 30, "magnetic_order": "none"}, "notes_on_the_results": {"notes": ["The optical frequencies at Γ are without the shift of the longitudinal modes, which takes none above the highest.", "The zone's boundary is listed only where a wave doubles the cell. The softest mode there has 89% of its kinetic energy on Th, and moves the atoms mostly along b."]}, "run_times": {"this_property": ["r²SCAN single point, 49 runs: from 16 s (6 atoms, 256 k-points) to 49 s (12 atoms, 128 k-points) on 4 vCPUs (AMD EPYC), summing to 30 min.", "r²SCAN single point, 58 runs (24 atoms, 64 k-points): 13 to 25 s each on 16 vCPUs (AMD EPYC), summing to 19 min.", "r²SCAN DFPT permittivity and Born charges with their ground state (6 atoms, 147 k-points, further k-points of its own for the field's response): 11 s on 16 vCPUs (AMD EPYC).", "phonopy, phonon spectrum and thermal properties from given force constants (6 atoms): 3 s on 4 vCPUs (Intel Xeon).", "phonopy, phonon density of states from given force constants (6 atoms): 2 s on 4 vCPUs (Intel Xeon).", "phonopy, phonon dispersion from given force constants (6 atoms): 3 s on 4 vCPUs (Intel Xeon).", "Together these used 7.2 vCPU-hours."]}}